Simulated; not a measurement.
{"formula": "PdPt4Ag4", "space_group": "I4/mmm", "property": "relaxed structure and formation energy", "method": {"name": "r²SCAN", "program": "dft", "known_error": "On alloys and other crystals with few anions or none in our tests, it missed measured formation enthalpies by 0.05 eV per atom and volumes by 1.5% on average. Its competing phases and elements may have used any of our builds. Put on one zero, their energies agreed within 0.13 meV per atom in nine of ten, but about one magnetic run in fifty ended in another state."}, "notes": ["A learned potential took the relaxation's first steps, and DFT finished it. No distortion of lower symmetry was looked for, except any that an order of spins or orbitals brings, so the crystal may be unstable against one.", "The values with spin–orbit coupling rest on a further run, with no atom moved. All the others leave it out.", "The hull is built from a list of measured and predicted phases of these elements, in the same method. Most of those were relaxed by a learned potential and then loosely by DFT, which in a few left the potential's cell as it was.", "In our tests the cohesive energies of 22 transition metals missed by 0.4 eV per atom on average, and a compound carries its elements' errors in proportion.", "The states at the Fermi level are averaged over about 0.1 eV.", "The formation energy is relative to fcc Pd (ferromagnetic in r²SCAN, unlike the real metal; the moments lower that metal by about 10 meV per Pd atom), fcc Pt and fcc Ag.", "Our list of phases has no other structure of this formula, so none was compared."], "structure": {"cell": {"a": 8.485, "c": 4.009}, "sites": [["Pd", "2a", 0, 0, 0], ["Pt", "8i", 0.3401, 0, 0], ["Ag", "8h", 0.334, 0.334, 0]], "relaxed_in": "r²SCAN", "before_relaxation": {"source": "a calculated one from the Alexandria database", "space_group": "I4/mmm", "cell": {"a": 8.561, "c": 4.048}, "sites": [["Pd", "2a", 0, 0, 0], ["Pt", "8i", 0.3398, 0, 0], ["Ag", "8h", 0.3336, 0.3336, 0]]}}, "values": {"formation_energy_eV_per_atom": 0.007, "energy_above_hull_meV_per_atom": 85, "cohesive_energy_eV_per_atom": 4.25, "band_gap_eV": 0.0, "states_at_fermi_level_per_eV_per_atom": 0.57, "unenhanced_sommerfeld_coefficient_mJ_per_K2_per_mol_of_atoms": 1.34, "density_g_per_cm3": 15.17, "volume_Å3_per_atom": 16.04, "magnetic_order": "none", "formation_energy_with_spin_orbit_eV_per_atom": 0.016, "band_gap_with_spin_orbit_eV": 0.0, "states_at_fermi_level_with_spin_orbit_per_eV_per_atom": 0.66, "dimensions_of_bonding": 3, "is_polar": false, "nearest_neighbours_Å": {"Pt–Pt": 2.71, "Ag–Ag": 2.82, "Pd–Ag": 2.83}, "neighbours": {"Pd": "8 Ag at 2.83 Å and 4 Pt at 2.89 Å [cuboctahedron]", "Pt": "5 Pt (1 at 2.71 and 4 at 2.77 Å), 6 Ag (2 at 2.83 and 4 at 2.86 Å) and 1 Pd at 2.89 Å [cuboctahedron]", "Ag": "4 Ag (2 at 2.82 and 2 at 2.84 Å), 2 Pd at 2.83 Å and 6 Pt (2 at 2.83 and 4 at 2.86 Å) [cuboctahedron]"}, "lowest_mixture_of_other_formulas": [{"formula": "PtAg", "space_group": "R-3m", "share_of_atoms": 0.778, "formation_energy_eV_per_atom": -0.082, "structure_is_from": "the Materials Project"}, {"formula": "Pd2PtAg", "space_group": "Cmmm", "share_of_atoms": 0.222, "formation_energy_eV_per_atom": -0.066, "structure_is_from": "OQMD"}], "energy_above_that_mixture_meV_per_atom": 85}, "notes_on_the_results": {"notes": ["No lower state came from starting with parallel or opposed spins."]}, "run_times": {"relaxation_and_ground_state": ["The learned potential PET-MAD, first guess at the structure, which DFT may not use (9 atoms): 13 s on 4 vCPUs (AMD EPYC).", "r²SCAN single point, 9 runs (9 atoms): from 5 s (320 k-points, light settings) to 20 s (320 k-points, spin-polarised, light settings) on 4 vCPUs (AMD EPYC), summing to 87 s.", "r²SCAN single point, 3 runs (18 atoms, spin-polarised, light settings): from 7 s (160 k-points) to 33 s (180 k-points) on 16 vCPUs (AMD EPYC), summing to 49 s.", "r²SCAN relaxation, 2 runs (9 atoms): 10 s (320 k-points, 5 steps) and 11 s (648 k-points, 4 steps) on 16 vCPUs (Intel Xeon).", "r²SCAN single point with band energies (9 atoms, 320 k-points, bands at 150 k-points): 14 s on 16 vCPUs (Intel Xeon).", "r²SCAN single point with density of states (9 atoms, 192 k-points, 1,536-point k-mesh for the density of states): 12 s on 4 vCPUs (AMD EPYC).", "r²SCAN+SOC single point with density of states (9 atoms, 192 k-points, 1,536-point k-mesh for the density of states): 18 s on 16 vCPUs (AMD EPYC).", "Together these used 35 vCPU-minutes."]}}